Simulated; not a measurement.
{"material": "amorphous Al₂Si₂O₇ on 4H-SiC", "family": "amorphous insulators on GaN and silicon carbide", "design": {"channel": "4H-SiC", "host": "Al", "guest": "Si", "share": 0.5, "nitrogen": 0}, "what": "one periodic stack of amorphous Al₂Si₂O₇ and 4H-SiC(0001), with two interfaces", "formula": "Al20C120H24O82Si140", "method": "Quenched from the melt with the learned potential PET-MAD, and partly relaxed in r²SCAN with the channel's inner planes held. The barriers use this stack's line-up, HSE06 edges for the channel, and dielectric-dependent PBE0 edges for the vibrating glass. The channel is two mirrored halves, whose backs are capped with hydrogen and face each other across a gap.", "check_against_measurements": {"summary": "Barriers for holes were compared with 18 photoemission values from three groups, mostly of simple oxides on GaN. A change of insulator within one group's values was 0.63 eV off, against 1.03 eV for predicting no change, but among the metal oxides alone it was hardly better than predicting no change. Barriers for electrons failed the same check (1.6 eV off, no better than no change), and oxynitrides, the interface's own dipole and the other properties are unchecked.", "properties": {"barrier for holes": {"bar": "missed, with an error in a change of 0.63 eV, where 0.5 was allowed and predicting no change gives 1.03", "least_change_taken_as_resolved": "0.65 eV"}}, "failed": {"barrier for electrons": "an error in a change of 1.63 eV, against a bar of 0.50 and 1.60 for predicting no change"}}, "known_limit": "Against 12 measured cases on GaN and SiC, ten of this method's conduction edges were within about 0.8 eV, as often high as low. MgO's was about 3 eV too low, and that of an oxide of Al and Ti 1.5 eV too high. So a change in the barrier for electrons between insulators was no better than predicting none.", "caveats": ["By our own rule, a cell is partly crystallised if its cations' strongest Bragg peak is over half a perfect crystal's. Glassy ones have 0.15 to 0.4 of it, and some lie between.", "The hybrid's gaps of these glasses can miss those of real films by about 2 eV either way. Silica's is 9.9 eV against a measured 8.9 (Afanas'ev and Stesmans, 2000), and MgO's barriers on GaN are 2.3 eV for holes and 0.1 for electrons, against a measured 1.2 and 2.8 (Supardan and colleagues, 2019)."], "against_photoemission": "This very pair wasn't compared. In the check's Al₂O₃ on 4H-SiC, the insulator's conduction edge over the channel's valence edge is 0.82 eV below one group's measured value, and the barrier for holes is 0.71 eV above one group's measured value. In the check's Al₂Hf₂O₇ on 4H-SiC, the insulator's conduction edge over the channel's valence edge is 0.24 eV below one group's measured value, and the barrier for holes is 1.01 eV above one group's measured value. In the check's SiO₂ on 4H-SiC, the insulator's conduction edge over the channel's valence edge is 0.13 eV above one group's measured value, and the barrier for holes is 0.88 eV above one group's measured value. This design may miss by another amount.", "quench_ps": 13.8, "partly_crystallised": false, "strongest_bragg_peak_of_the_cations": 0.264, "barriers_ev": {"electrons": 1.888, "holes": 3.529}, "r2scan_gap_at_one_k_point_ev": 1.48, "largest_force_left_ev_angstrom": 0.12, "structure_from_learned_potential": {"lattice_angstrom": [[9.228, 5.328, 0.0], [-9.228, 5.328, 0.0], [0.0, 0.0, 45.915]], "sites_fractional": [["Si", 0.0, 0.5004, 0.597], ["Si", 0.1699, 0.8378, 0.5956], ["Si", 0.0026, 0.0066, 0.5966], ["Si", 0.1661, 0.3378, 0.5967], ["Si", 0.3366, 0.6739, 0.5967], ["Si", 0.3382, 0.1747, 0.5959], ["Si", 0.5075, 0.5035, 0.5981], ["Si", 0.6708, 0.8321, 0.5956], ["Si", 0.503, 0.0049, 0.5953], ["Si", 0.6726, 0.3423, 0.5948], ["Si", 0.8361, 0.6696, 0.5967], ["Si", 0.8319, 0.1617, 0.5969], ["C", 0.1676, 0.668, 0.5832], ["C", 0.3359, 0.0055, 0.5825], ["C", 0.169, 0.1719, 0.5832], ["C", 0.3372, 0.5045, 0.5853], ["C", 0.5047, 0.837, 0.583], ["C", 0.5037, 0.3382, 0.5826], ["C", 0.6682, 0.6667, 0.5824], ["C", 0.8351, 0.9992, 0.5823], ["C", 0.6697, 0.171, 0.5834], ["C", 0.8393, 0.5057, 0.5821], ["C", 0.0034, 0.839, 0.584], ["C", 0.9989, 0.333, 0.5835], ["Si", 0.1664, 0.6665, 0.542], ["Si", 0.3337, 0.0011, 0.5416], ["Si", 0.1667, 0.1674, 0.5419], ["Si", 0.3342, 0.5009, 0.5427], ["Si", 0.5008, 0.8337, 0.5418], ["Si", 0.5006, 0.3345, 0.5417], ["Si", 0.6665, 0.6662, 0.5418], ["Si", 0.8337, 0.9997, 0.5416], ["Si", 0.6672, 0.1673, 0.5419], ["Si", 0.8346, 0.5012, 0.5416], ["Si", 0.0004, 0.8344, 0.5422], ["Si", 0.9996, 0.333, 0.5422], ["C", 0.1667, 0.5, 0.5284], ["C", 0.3333, 0.8333, 0.5284], ["C", 0.1667, 1.0, 0.5284], ["C", 0.3333, 0.3333, 0.5284], ["C", 0.5, 0.6667, 0.5284], ["C", 0.5, 0.1667, 0.5284], ["C", 0.6667, 0.5, 0.5284], ["C", 0.8333, 0.8333, 0.5284], ["C", 0.6667, 1.0, 0.5284], ["C", 0.8333, 0.3333, 0.5284], ["C", 0.0, 0.6667, 0.5284], ["C", 0.0, 0.1667, 0.5284], ["Si", 0.1667, 0.5, 0.4872], ["Si", 0.3333, 0.8333, 0.4872], ["Si", 0.1667, 1.0, 0.4872], ["Si", 0.3333, 0.3333, 0.4872], ["Si", 0.5, 0.6667, 0.4872], ["Si", 0.5, 0.1667, 0.4872], ["Si", 0.6667, 0.5, 0.4872], ["Si", 0.8333, 0.8333, 0.4872], ["Si", 0.6667, 1.0, 0.4872], ["Si", 0.8333, 0.3333, 0.4872], ["Si", 0.0, 0.6667, 0.4872], ["Si", 0.0, 0.1667, 0.4872], ["C", 0.1667, 0.6667, 0.4734], ["C", 0.3333, 0.0, 0.4734], ["C", 0.1667, 0.1667, 0.4734], ["C", 0.3333, 0.5, 0.4734], ["C", 0.5, 0.8333, 0.4734], ["C", 0.5, 0.3333, 0.4734], ["C", 0.6667, 0.6667, 0.4734], ["C", 0.8333, 0.0, 0.4734], ["C", 0.6667, 0.1667, 0.4734], ["C", 0.8333, 0.5, 0.4734], ["C", 0.0, 0.8333, 0.4734], ["C", 0.0, 0.3333, 0.4734], ["Si", 0.1667, 0.6667, 0.4323], ["Si", 0.3333, 0.0, 0.4323], ["Si", 0.1667, 0.1667, 0.4323], ["Si", 0.3333, 0.5, 0.4323], ["Si", 0.5, 0.8333, 0.4323], ["Si", 0.5, 0.3333, 0.4323], ["Si", 0.6667, 0.6667, 0.4323], ["Si", 0.8333, 0.0, 0.4323], ["Si", 0.6667, 0.1667, 0.4323], ["Si", 0.8333, 0.5, 0.4323], ["Si", 0.0, 0.8333, 0.4323], ["Si", 0.0, 0.3333, 0.4323], ["C", 1.0, 0.5, 0.4187], ["C", 0.1667, 0.8333, 0.4187], ["C", 0.0, 0.0, 0.4187], ["C", 0.1667, 0.3333, 0.4187], ["C", 0.3333, 0.6667, 0.4187], ["C", 0.3333, 0.1667, 0.4187], ["C", 0.5, 0.5, 0.4187], ["C", 0.6667, 0.8333, 0.4187], ["C", 0.5, 1.0, 0.4187], ["C", 0.6667, 0.3333, 0.4187], ["C", 0.8333, 0.6667, 0.4187], ["C", 0.8333, 0.1667, 0.4187], ["Si", 1.0, 0.5, 0.3775], ["Si", 0.1667, 0.8333, 0.3775], ["Si", 0.0, 0.0, 0.3775], ["Si", 0.1667, 0.3333, 0.3775], ["Si", 0.3333, 0.6667, 0.3775], ["Si", 0.3333, 0.1667, 0.3775], ["Si", 0.5, 0.5, 0.3775], ["Si", 0.6667, 0.8333, 0.3775], ["Si", 0.5, 1.0, 0.3775], ["Si", 0.6667, 0.3333, 0.3775], ["Si", 0.8333, 0.6667, 0.3775], ["Si", 0.8333, 0.1667, 0.3775], ["C", 0.1667, 0.6667, 0.3638], ["C", 0.3333, 0.0, 0.3638], ["C", 0.1667, 0.1667, 0.3638], ["C", 0.3333, 0.5, 0.3638], ["C", 0.5, 0.8333, 0.3638], ["C", 0.5, 0.3333, 0.3638], ["C", 0.6667, 0.6667, 0.3638], ["C", 0.8333, 0.0, 0.3638], ["C", 0.6667, 0.1667, 0.3638], ["C", 0.8333, 0.5, 0.3638], ["C", 0.0, 0.8333, 0.3638], ["C", 0.0, 0.3333, 0.3638], ["H", 0.1667, 0.6667, 0.3405], ["H", 0.3333, 0.0, 0.3405], ["H", 0.1667, 0.1667, 0.3405], ["H", 0.3333, 0.5, 0.3405], ["H", 0.5, 0.8333, 0.3405], ["H", 0.5, 0.3333, 0.3405], ["H", 0.6667, 0.6667, 0.3405], ["H", 0.8333, 0.0, 0.3405], ["H", 0.6667, 0.1667, 0.3405], ["H", 0.8333, 0.5, 0.3405], ["H", 0.0, 0.8333, 0.3405], ["H", 0.0, 0.3333, 0.3405], ["Si", 0.9993, 0.4976, 0.0005], ["Si", 0.1724, 0.8362, 0.9997], ["Si", 0.9943, 0.9975, 0.9983], ["Si", 0.1641, 0.3349, 0.9995], ["Si", 0.3314, 0.6691, 0.9984], ["Si", 0.3332, 0.1697, 0.0007], ["Si", 0.4997, 0.5071, 0.9975], ["Si", 0.6662, 0.8375, 0.998], ["Si", 0.5025, 0.0082, 0.0009], ["Si", 0.6654, 0.336, 0.0002], ["Si", 0.8334, 0.6639, 0.001], ["Si", 0.8368, 0.1722, 0.9998], ["C", 0.1663, 0.667, 0.0132], ["C", 0.334, 0.0032, 0.0146], ["C", 0.1638, 0.1664, 0.0122], ["C", 0.3325, 0.5033, 0.0123], ["C", 0.4988, 0.8358, 0.0121], ["C", 0.4998, 0.3396, 0.0133], ["C", 0.6675, 0.671, 0.0127], ["C", 0.8307, 0.0016, 0.013], ["C", 0.6698, 0.1714, 0.0141], ["C", 0.8332, 0.4984, 0.0141], ["C", 0.0023, 0.834, 0.0125], ["C", 0.0008, 0.3343, 0.0151], ["Si", 0.1668, 0.6665, 0.0546], ["Si", 0.3333, 0.0005, 0.0552], ["Si", 0.1658, 0.1665, 0.0542], ["Si", 0.3332, 0.5007, 0.0541], ["Si", 0.4998, 0.8335, 0.0542], ["Si", 0.5001, 0.3351, 0.0545], ["Si", 0.6665, 0.6675, 0.0542], ["Si", 0.8326, 0.0001, 0.0543], ["Si", 0.6676, 0.1677, 0.055], ["Si", 0.8331, 0.4991, 0.0551], ["Si", 0.0007, 0.8337, 0.0543], ["Si", 0.0001, 0.3333, 0.0553], ["C", 0.1667, 0.5, 0.0684], ["C", 0.3333, 0.8333, 0.0684], ["C", 0.1667, 1.0, 0.0684], ["C", 0.3333, 0.3333, 0.0684], ["C", 0.5, 0.6667, 0.0684], ["C", 0.5, 0.1667, 0.0684], ["C", 0.6667, 0.5, 0.0684], ["C", 0.8333, 0.8333, 0.0684], ["C", 0.6667, 1.0, 0.0684], ["C", 0.8333, 0.3333, 0.0684], ["C", 0.0, 0.6667, 0.0684], ["C", 0.0, 0.1667, 0.0684], ["Si", 0.1667, 0.5, 0.1097], ["Si", 0.3333, 0.8333, 0.1097], ["Si", 0.1667, 1.0, 0.1097], ["Si", 0.3333, 0.3333, 0.1097], ["Si", 0.5, 0.6667, 0.1097], ["Si", 0.5, 0.1667, 0.1097], ["Si", 0.6667, 0.5, 0.1097], ["Si", 0.8333, 0.8333, 0.1097], ["Si", 0.6667, 1.0, 0.1097], ["Si", 0.8333, 0.3333, 0.1097], ["Si", 0.0, 0.6667, 0.1097], ["Si", 0.0, 0.1667, 0.1097], ["C", 0.1667, 0.6667, 0.1234], ["C", 0.3333, 0.0, 0.1234], ["C", 0.1667, 0.1667, 0.1234], ["C", 0.3333, 0.5, 0.1234], ["C", 0.5, 0.8333, 0.1234], ["C", 0.5, 0.3333, 0.1234], ["C", 0.6667, 0.6667, 0.1234], ["C", 0.8333, 0.0, 0.1234], ["C", 0.6667, 0.1667, 0.1234], ["C", 0.8333, 0.5, 0.1234], ["C", 0.0, 0.8333, 0.1234], ["C", 0.0, 0.3333, 0.1234], ["Si", 0.1667, 0.6667, 0.1645], ["Si", 0.3333, 0.0, 0.1645], ["Si", 0.1667, 0.1667, 0.1645], ["Si", 0.3333, 0.5, 0.1645], ["Si", 0.5, 0.8333, 0.1645], ["Si", 0.5, 0.3333, 0.1645], ["Si", 0.6667, 0.6667, 0.1645], ["Si", 0.8333, 0.0, 0.1645], ["Si", 0.6667, 0.1667, 0.1645], ["Si", 0.8333, 0.5, 0.1645], ["Si", 0.0, 0.8333, 0.1645], ["Si", 0.0, 0.3333, 0.1645], ["C", 1.0, 0.5, 0.1781], ["C", 0.1667, 0.8333, 0.1781], ["C", 0.0, 0.0, 0.1781], ["C", 0.1667, 0.3333, 0.1781], ["C", 0.3333, 0.6667, 0.1781], ["C", 0.3333, 0.1667, 0.1781], ["C", 0.5, 0.5, 0.1781], ["C", 0.6667, 0.8333, 0.1781], ["C", 0.5, 1.0, 0.1781], ["C", 0.6667, 0.3333, 0.1781], ["C", 0.8333, 0.6667, 0.1781], ["C", 0.8333, 0.1667, 0.1781], ["Si", 1.0, 0.5, 0.2193], ["Si", 0.1667, 0.8333, 0.2193], ["Si", 0.0, 0.0, 0.2193], ["Si", 0.1667, 0.3333, 0.2193], ["Si", 0.3333, 0.6667, 0.2193], ["Si", 0.3333, 0.1667, 0.2193], ["Si", 0.5, 0.5, 0.2193], ["Si", 0.6667, 0.8333, 0.2193], ["Si", 0.5, 1.0, 0.2193], ["Si", 0.6667, 0.3333, 0.2193], ["Si", 0.8333, 0.6667, 0.2193], ["Si", 0.8333, 0.1667, 0.2193], ["C", 0.1667, 0.6667, 0.2331], ["C", 0.3333, 0.0, 0.2331], ["C", 0.1667, 0.1667, 0.2331], ["C", 0.3333, 0.5, 0.2331], ["C", 0.5, 0.8333, 0.2331], ["C", 0.5, 0.3333, 0.2331], ["C", 0.6667, 0.6667, 0.2331], ["C", 0.8333, 0.0, 0.2331], ["C", 0.6667, 0.1667, 0.2331], ["C", 0.8333, 0.5, 0.2331], ["C", 0.0, 0.8333, 0.2331], ["C", 0.0, 0.3333, 0.2331], ["H", 0.1667, 0.6667, 0.2564], ["H", 0.3333, 0.0, 0.2564], ["H", 0.1667, 0.1667, 0.2564], ["H", 0.3333, 0.5, 0.2564], ["H", 0.5, 0.8333, 0.2564], ["H", 0.5, 0.3333, 0.2564], ["H", 0.6667, 0.6667, 0.2564], ["H", 0.8333, 0.0, 0.2564], ["H", 0.6667, 0.1667, 0.2564], ["H", 0.8333, 0.5, 0.2564], ["H", 0.0, 0.8333, 0.2564], ["H", 0.0, 0.3333, 0.2564], ["O", 0.4763, 0.1627, 0.9178], ["O", 0.1676, 0.2687, 0.6833], ["O", 0.8306, 0.681, 0.7215], ["Si", 0.8786, 0.9719, 0.7499], ["Al", 0.3394, 0.299, 0.8067], ["Si", 0.3822, 0.009, 0.9013], ["O", 0.8405, 0.8387, 0.6764], ["O", 0.3331, 0.0929, 0.7214], ["Si", 0.3727, 0.6272, 0.7028], ["O", 0.9902, 0.4845, 0.6327], ["O", 0.4437, 0.0326, 0.8689], ["O", 0.6759, 0.0086, 0.8629], ["Al", 0.6228, 0.5498, 0.835], ["Al", 0.3737, 0.0874, 0.7586], ["O", 0.1857, 0.2254, 0.8271], ["O", 0.3332, 0.6832, 0.9612], ["O", 0.3359, 0.8702, 0.6788], ["Si", 0.8461, 0.5309, 0.8777], ["O", 0.8969, 0.421, 0.8677], ["O", 0.3521, 0.1708, 0.9652], ["O", 0.4803, 0.5959, 0.8372], ["O", 0.9831, 0.2203, 0.8619], ["O", 0.5326, 0.5092, 0.634], ["O", 0.9724, 0.7975, 0.9241], ["Al", 0.5525, 0.3513, 0.6595], ["O", 0.6771, 0.5271, 0.6782], ["O", 0.0103, 0.3462, 0.9159], ["Al", 0.3872, 0.632, 0.8692], ["Al", 0.4748, 0.7285, 0.8124], ["Al", 0.8394, 0.3986, 0.6567], ["O", 0.6837, 0.3655, 0.6301], ["O", 0.0054, 0.0329, 0.6333], ["O", 0.3448, 0.9159, 0.7593], ["Si", 0.8232, 0.6481, 0.9322], ["O", 0.1443, 0.3371, 0.9641], ["O", 0.8578, 0.1941, 0.9641], ["Al", 0.1065, 0.3801, 0.6679], ["Si", 0.3397, 0.8498, 0.6443], ["Al", 0.8405, 0.0466, 0.8742], ["O", 0.0774, 0.803, 0.698], ["O", 0.6433, 0.3203, 0.9643], ["O", 0.8303, 0.6709, 0.6315], ["Si", 0.323, 0.7605, 0.7543], ["Si", 0.2699, 0.396, 0.7516], ["Al", 0.5374, 0.6659, 0.9368], ["O", 0.4962, 0.5274, 0.9625], ["O", 0.9655, 0.2355, 0.8039], ["O", 0.9916, 0.9645, 0.726], ["O", 0.1425, 0.6863, 0.917], ["O", 0.3397, 0.1976, 0.6315], ["O", 0.9047, 0.9247, 0.7814], ["O", 0.9218, 0.3025, 0.6764], ["O", 0.7215, 0.87, 0.7363], ["Si", 0.9349, 0.8294, 0.7042], ["Si", 0.4982, 0.1769, 0.9525], ["O", 0.3362, 0.1411, 0.7919], ["O", 0.6841, 0.1474, 0.7257], ["Si", 0.021, 0.1762, 0.8306], ["O", 0.2105, 0.9495, 0.8964], ["O", 0.4599, 0.6605, 0.9036], ["O", 0.9024, 0.9957, 0.8352], ["O", 0.7005, 0.405, 0.7304], ["Si", 0.9647, 0.2769, 0.7706], ["Si", 0.0022, 0.338, 0.9499], ["O", 0.8167, 0.1283, 0.6315], ["Al", 0.8317, 0.9057, 0.938], ["Si", 0.7706, 0.5263, 0.7062], ["Si", 0.2752, 0.2114, 0.7036], ["Al", 0.0941, 0.6394, 0.7036], ["O", 0.523, 0.6972, 0.6841], ["O", 0.9157, 0.1377, 0.7498], ["O", 0.9131, 0.5286, 0.69], ["O", 0.6514, 0.8611, 0.8038], ["O", 0.3658, 0.6948, 0.7809], ["O", 0.5078, 0.0386, 0.9658], ["Si", 0.2694, 0.7688, 0.9414], ["Si", 0.7046, 0.2734, 0.7474], ["O", 0.422, 0.3113, 0.686], ["O", 0.9874, 0.698, 0.8733], ["O", 0.6881, 0.8241, 0.632], ["O", 0.1904, 0.0647, 0.6793], ["O", 0.8541, 0.3379, 0.7655], ["O", 0.765, 0.7027, 0.8178], ["Al", 0.179, 0.1737, 0.6503], ["O", 0.2007, 0.836, 0.9644], ["O", 0.7039, 0.5129, 0.8627], ["O", 0.661, 0.8386, 0.9615], ["O", 0.4303, 0.7779, 0.7234], ["O", 0.8641, 0.0013, 0.9072], ["O", 0.9691, 0.9803, 0.9638], ["O", 0.5229, 0.3653, 0.819], ["O", 0.7165, 0.7111, 0.9247], ["Al", 0.2529, 0.9573, 0.695], ["O", 0.2083, 0.5647, 0.6858], ["O", 0.2075, 0.5124, 0.8655], ["O", 0.826, 0.6325, 0.9665], ["O", 0.1209, 0.3959, 0.758], ["O", 0.0008, 0.4797, 0.9649], ["Al", 0.7435, 0.1743, 0.6902], ["O", 0.1694, 0.6618, 0.7374], ["Si", 0.5303, 0.9802, 0.8484], ["Al", 0.6902, 0.6696, 0.6534], ["Al", 0.8196, 0.983, 0.6519], ["O", 0.6698, 0.276, 0.6757], ["O", 0.3381, 0.7033, 0.6325], ["Al", 0.6178, 0.8591, 0.7076], ["O", 0.1934, 0.8444, 0.6313], ["O", 0.4838, 0.9894, 0.631], ["O", 0.8085, 0.5168, 0.9131], ["O", 0.3619, 0.4224, 0.7801], ["O", 0.3565, 0.5081, 0.7252], ["O", 0.1599, 0.3304, 0.6331], ["O", 0.5543, 0.075, 0.8192], ["Al", 0.04, 0.3987, 0.8796], ["Al", 0.5193, 0.2042, 0.8071], ["O", 0.7137, 0.9998, 0.6816], ["Si", 0.0813, 0.7849, 0.9014], ["Si", 0.7998, 0.8623, 0.8103], ["O", 0.3965, 0.8878, 0.9202], ["O", 0.5646, 0.2111, 0.7684], ["O", 0.239, 0.2454, 0.7362], ["O", 0.4276, 0.801, 0.8434]]}, "structure_after_r2scan": {"lattice_angstrom": [[9.228, 5.328, 0.0], [-9.228, 5.328, 0.0], [0.0, 0.0, 45.915]], "sites_fractional": [["Si", 0.9978, 0.4962, 0.5975], ["Si", 0.1685, 0.8342, 0.5961], ["Si", 0.0004, 0.0024, 0.5968], ["Si", 0.1648, 0.3343, 0.5971], ["Si", 0.3348, 0.6704, 0.5971], ["Si", 0.3373, 0.1712, 0.5963], ["Si", 0.5056, 0.5001, 0.5984], ["Si", 0.6685, 0.8283, 0.5959], ["Si", 0.5014, 0.0015, 0.5958], ["Si", 0.6707, 0.3385, 0.5953], ["Si", 0.8347, 0.6662, 0.597], ["Si", 0.8302, 0.1582, 0.5973], ["C", 0.1656, 0.6646, 0.5835], ["C", 0.3347, 0.0025, 0.5828], ["C", 0.1678, 0.1685, 0.5836], ["C", 0.3356, 0.5015, 0.5856], ["C", 0.5032, 0.834, 0.5832], ["C", 0.5021, 0.3349, 0.5828], ["C", 0.6669, 0.664, 0.5825], ["C", 0.8334, 0.9961, 0.5825], ["C", 0.6682, 0.1679, 0.5837], ["C", 0.8374, 0.5023, 0.5824], ["C", 0.0022, 0.8357, 0.5842], ["C", 0.9978, 0.3299, 0.5838], ["Si", 0.1659, 0.6657, 0.5422], ["Si", 0.3335, 0.0007, 0.5418], ["Si", 0.1665, 0.1667, 0.5421], ["Si", 0.334, 0.5005, 0.5428], ["Si", 0.5006, 0.8332, 0.542], ["Si", 0.5004, 0.3339, 0.5418], ["Si", 0.6663, 0.6656, 0.5419], ["Si", 0.8334, 0.9991, 0.5417], ["Si", 0.667, 0.1667, 0.5421], ["Si", 0.8344, 0.5006, 0.5418], ["Si", 0.0002, 0.8338, 0.5423], ["Si", 0.9992, 0.3324, 0.5423], ["C", 0.1667, 0.5, 0.5284], ["C", 0.3333, 0.8333, 0.5284], ["C", 0.1667, 1.0, 0.5284], ["C", 0.3333, 0.3333, 0.5284], ["C", 0.5, 0.6667, 0.5284], ["C", 0.5, 0.1667, 0.5284], ["C", 0.6667, 0.5, 0.5284], ["C", 0.8333, 0.8333, 0.5284], ["C", 0.6667, 1.0, 0.5284], ["C", 0.8333, 0.3333, 0.5284], ["C", 0.0, 0.6667, 0.5284], ["C", 0.0, 0.1667, 0.5284], ["Si", 0.1667, 0.5, 0.4872], ["Si", 0.3333, 0.8333, 0.4872], ["Si", 0.1667, 1.0, 0.4872], ["Si", 0.3333, 0.3333, 0.4872], ["Si", 0.5, 0.6667, 0.4872], ["Si", 0.5, 0.1667, 0.4872], ["Si", 0.6667, 0.5, 0.4872], ["Si", 0.8333, 0.8333, 0.4872], ["Si", 0.6667, 1.0, 0.4872], ["Si", 0.8333, 0.3333, 0.4872], ["Si", 0.0, 0.6667, 0.4872], ["Si", 0.0, 0.1667, 0.4872], ["C", 0.1667, 0.6667, 0.4734], ["C", 0.3333, 0.0, 0.4734], ["C", 0.1667, 0.1667, 0.4734], ["C", 0.3333, 0.5, 0.4734], ["C", 0.5, 0.8333, 0.4734], ["C", 0.5, 0.3333, 0.4734], ["C", 0.6667, 0.6667, 0.4734], ["C", 0.8333, 0.0, 0.4734], ["C", 0.6667, 0.1667, 0.4734], ["C", 0.8333, 0.5, 0.4734], ["C", 0.0, 0.8333, 0.4734], ["C", 0.0, 0.3333, 0.4734], ["Si", 0.1667, 0.6667, 0.4323], ["Si", 0.3333, 0.0, 0.4323], ["Si", 0.1667, 0.1667, 0.4323], ["Si", 0.3333, 0.5, 0.4323], ["Si", 0.5, 0.8333, 0.4323], ["Si", 0.5, 0.3333, 0.4323], ["Si", 0.6667, 0.6667, 0.4323], ["Si", 0.8333, 0.0, 0.4323], ["Si", 0.6667, 0.1667, 0.4323], ["Si", 0.8333, 0.5, 0.4323], ["Si", 0.0, 0.8333, 0.4323], ["Si", 0.0, 0.3333, 0.4323], ["C", 1.0, 0.5, 0.4187], ["C", 0.1667, 0.8333, 0.4187], ["C", 0.0, 0.0, 0.4187], ["C", 0.1667, 0.3333, 0.4187], ["C", 0.3333, 0.6667, 0.4187], ["C", 0.3333, 0.1667, 0.4187], ["C", 0.5, 0.5, 0.4187], ["C", 0.6667, 0.8333, 0.4187], ["C", 0.5, 1.0, 0.4187], ["C", 0.6667, 0.3333, 0.4187], ["C", 0.8333, 0.6667, 0.4187], ["C", 0.8333, 0.1667, 0.4187], ["Si", 1.0, 0.5, 0.3775], ["Si", 0.1667, 0.8333, 0.3775], ["Si", 0.0, 0.0, 0.3775], ["Si", 0.1667, 0.3333, 0.3775], ["Si", 0.3333, 0.6667, 0.3775], ["Si", 0.3333, 0.1667, 0.3775], ["Si", 0.5, 0.5, 0.3775], ["Si", 0.6667, 0.8333, 0.3775], ["Si", 0.5, 1.0, 0.3775], ["Si", 0.6667, 0.3333, 0.3775], ["Si", 0.8333, 0.6667, 0.3775], ["Si", 0.8333, 0.1667, 0.3775], ["C", 0.1667, 0.6667, 0.3638], ["C", 0.3333, 0.0, 0.3638], ["C", 0.1667, 0.1667, 0.3638], ["C", 0.3333, 0.5, 0.3638], ["C", 0.5, 0.8333, 0.3638], ["C", 0.5, 0.3333, 0.3638], ["C", 0.6667, 0.6667, 0.3638], ["C", 0.8333, 0.0, 0.3638], ["C", 0.6667, 0.1667, 0.3638], ["C", 0.8333, 0.5, 0.3638], ["C", 0.0, 0.8333, 0.3638], ["C", 0.0, 0.3333, 0.3638], ["H", 0.1667, 0.6667, 0.3405], ["H", 0.3333, 0.0, 0.3405], ["H", 0.1667, 0.1667, 0.3405], ["H", 0.3333, 0.5, 0.3405], ["H", 0.5, 0.8333, 0.3405], ["H", 0.5, 0.3333, 0.3405], ["H", 0.6667, 0.6667, 0.3405], ["H", 0.8333, 0.0, 0.3405], ["H", 0.6667, 0.1667, 0.3405], ["H", 0.8333, 0.5, 0.3405], ["H", 0.0, 0.8333, 0.3405], ["H", 0.0, 0.3333, 0.3405], ["Si", 0.9977, 0.4951, 0.0008], ["Si", 0.1703, 0.8332, 0.0001], ["Si", 0.9924, 0.9945, 0.9986], ["Si", 0.1627, 0.3323, 0.0], ["Si", 0.3297, 0.6663, 0.9991], ["Si", 0.3316, 0.1672, 0.001], ["Si", 0.4978, 0.5036, 0.9982], ["Si", 0.6641, 0.8342, 0.9987], ["Si", 0.5004, 0.0053, 0.0013], ["Si", 0.6631, 0.3328, 0.0004], ["Si", 0.8316, 0.6613, 0.0012], ["Si", 0.8346, 0.1694, 0.0005], ["C", 0.1645, 0.6645, 0.0135], ["C", 0.3319, 0.0005, 0.0148], ["C", 0.1624, 0.1639, 0.0123], ["C", 0.3309, 0.5007, 0.0127], ["C", 0.4973, 0.8336, 0.0124], ["C", 0.4982, 0.3371, 0.0137], ["C", 0.6664, 0.6685, 0.013], ["C", 0.8293, 0.9993, 0.0133], ["C", 0.6681, 0.1687, 0.0143], ["C", 0.8315, 0.496, 0.0142], ["C", 0.0006, 0.8315, 0.0127], ["C", 0.9993, 0.3322, 0.0154], ["Si", 0.1663, 0.6659, 0.0547], ["Si", 0.3328, 0.9999, 0.0551], ["Si", 0.1655, 0.1658, 0.0542], ["Si", 0.3327, 0.5001, 0.0542], ["Si", 0.4996, 0.8332, 0.0543], ["Si", 0.4998, 0.3347, 0.0546], ["Si", 0.6664, 0.667, 0.0543], ["Si", 0.8322, 0.9996, 0.0544], ["Si", 0.6674, 0.1672, 0.055], ["Si", 0.8327, 0.4984, 0.055], ["Si", 0.0005, 0.8332, 0.0543], ["Si", 0.9998, 0.333, 0.0554], ["C", 0.1667, 0.5, 0.0684], ["C", 0.3333, 0.8333, 0.0684], ["C", 0.1667, 1.0, 0.0684], ["C", 0.3333, 0.3333, 0.0684], ["C", 0.5, 0.6667, 0.0684], ["C", 0.5, 0.1667, 0.0684], ["C", 0.6667, 0.5, 0.0684], ["C", 0.8333, 0.8333, 0.0684], ["C", 0.6667, 1.0, 0.0684], ["C", 0.8333, 0.3333, 0.0684], ["C", 0.0, 0.6667, 0.0684], ["C", 0.0, 0.1667, 0.0684], ["Si", 0.1667, 0.5, 0.1097], ["Si", 0.3333, 0.8333, 0.1097], ["Si", 0.1667, 1.0, 0.1097], ["Si", 0.3333, 0.3333, 0.1097], ["Si", 0.5, 0.6667, 0.1097], ["Si", 0.5, 0.1667, 0.1097], ["Si", 0.6667, 0.5, 0.1097], ["Si", 0.8333, 0.8333, 0.1097], ["Si", 0.6667, 1.0, 0.1097], ["Si", 0.8333, 0.3333, 0.1097], ["Si", 0.0, 0.6667, 0.1097], ["Si", 0.0, 0.1667, 0.1097], ["C", 0.1667, 0.6667, 0.1234], ["C", 0.3333, 0.0, 0.1234], ["C", 0.1667, 0.1667, 0.1234], ["C", 0.3333, 0.5, 0.1234], ["C", 0.5, 0.8333, 0.1234], ["C", 0.5, 0.3333, 0.1234], ["C", 0.6667, 0.6667, 0.1234], ["C", 0.8333, 0.0, 0.1234], ["C", 0.6667, 0.1667, 0.1234], ["C", 0.8333, 0.5, 0.1234], ["C", 0.0, 0.8333, 0.1234], ["C", 0.0, 0.3333, 0.1234], ["Si", 0.1667, 0.6667, 0.1645], ["Si", 0.3333, 0.0, 0.1645], ["Si", 0.1667, 0.1667, 0.1645], ["Si", 0.3333, 0.5, 0.1645], ["Si", 0.5, 0.8333, 0.1645], ["Si", 0.5, 0.3333, 0.1645], ["Si", 0.6667, 0.6667, 0.1645], ["Si", 0.8333, 0.0, 0.1645], ["Si", 0.6667, 0.1667, 0.1645], ["Si", 0.8333, 0.5, 0.1645], ["Si", 0.0, 0.8333, 0.1645], ["Si", 0.0, 0.3333, 0.1645], ["C", 1.0, 0.5, 0.1781], ["C", 0.1667, 0.8333, 0.1781], ["C", 0.0, 0.0, 0.1781], ["C", 0.1667, 0.3333, 0.1781], ["C", 0.3333, 0.6667, 0.1781], ["C", 0.3333, 0.1667, 0.1781], ["C", 0.5, 0.5, 0.1781], ["C", 0.6667, 0.8333, 0.1781], ["C", 0.5, 1.0, 0.1781], ["C", 0.6667, 0.3333, 0.1781], ["C", 0.8333, 0.6667, 0.1781], ["C", 0.8333, 0.1667, 0.1781], ["Si", 1.0, 0.5, 0.2193], ["Si", 0.1667, 0.8333, 0.2193], ["Si", 0.0, 0.0, 0.2193], ["Si", 0.1667, 0.3333, 0.2193], ["Si", 0.3333, 0.6667, 0.2193], ["Si", 0.3333, 0.1667, 0.2193], ["Si", 0.5, 0.5, 0.2193], ["Si", 0.6667, 0.8333, 0.2193], ["Si", 0.5, 1.0, 0.2193], ["Si", 0.6667, 0.3333, 0.2193], ["Si", 0.8333, 0.6667, 0.2193], ["Si", 0.8333, 0.1667, 0.2193], ["C", 0.1667, 0.6667, 0.2331], ["C", 0.3333, 0.0, 0.2331], ["C", 0.1667, 0.1667, 0.2331], ["C", 0.3333, 0.5, 0.2331], ["C", 0.5, 0.8333, 0.2331], ["C", 0.5, 0.3333, 0.2331], ["C", 0.6667, 0.6667, 0.2331], ["C", 0.8333, 0.0, 0.2331], ["C", 0.6667, 0.1667, 0.2331], ["C", 0.8333, 0.5, 0.2331], ["C", 0.0, 0.8333, 0.2331], ["C", 0.0, 0.3333, 0.2331], ["H", 0.1667, 0.6667, 0.2564], ["H", 0.3333, 0.0, 0.2564], ["H", 0.1667, 0.1667, 0.2564], ["H", 0.3333, 0.5, 0.2564], ["H", 0.5, 0.8333, 0.2564], ["H", 0.5, 0.3333, 0.2564], ["H", 0.6667, 0.6667, 0.2564], ["H", 0.8333, 0.0, 0.2564], ["H", 0.6667, 0.1667, 0.2564], ["H", 0.8333, 0.5, 0.2564], ["H", 0.0, 0.8333, 0.2564], ["H", 0.0, 0.3333, 0.2564], ["O", 0.4697, 0.154, 0.9178], ["O", 0.163, 0.2571, 0.6833], ["O", 0.824, 0.6662, 0.722], ["Si", 0.8687, 0.9532, 0.7502], ["Al", 0.3302, 0.2794, 0.8072], ["Si", 0.3791, 0.9993, 0.9014], ["O", 0.8341, 0.8255, 0.6768], ["O", 0.3252, 0.0788, 0.722], ["Si", 0.3669, 0.6143, 0.7033], ["O", 0.9856, 0.4766, 0.6333], ["O", 0.4438, 0.0209, 0.8695], ["O", 0.6676, 0.9878, 0.8628], ["Al", 0.6141, 0.5308, 0.8357], ["Al", 0.3666, 0.0704, 0.7591], ["O", 0.176, 0.2063, 0.8275], ["O", 0.3309, 0.6784, 0.962], ["O", 0.3339, 0.8616, 0.6792], ["Si", 0.8386, 0.5159, 0.8786], ["O", 0.8879, 0.404, 0.869], ["O", 0.3508, 0.1681, 0.9656], ["O", 0.4721, 0.5778, 0.8378], ["O", 0.9747, 0.204, 0.8622], ["O", 0.5296, 0.5036, 0.6343], ["O", 0.9707, 0.7876, 0.9239], ["Al", 0.5455, 0.3425, 0.6594], ["O", 0.6725, 0.5161, 0.6783], ["O", 0.0059, 0.3352, 0.9165], ["Al", 0.3798, 0.6163, 0.8698], ["Al", 0.4659, 0.7094, 0.8128], ["Al", 0.8342, 0.3871, 0.657], ["O", 0.6793, 0.3579, 0.6307], ["O", 0.0014, 0.0254, 0.6337], ["O", 0.3403, 0.9007, 0.7608], ["Si", 0.8202, 0.6415, 0.9324], ["O", 0.1417, 0.3329, 0.9648], ["O", 0.8555, 0.1905, 0.9648], ["Al", 0.102, 0.3689, 0.668], ["Si", 0.3377, 0.8442, 0.6446], ["Al", 0.8329, 0.0302, 0.8742], ["O", 0.0722, 0.7902, 0.6987], ["O", 0.6394, 0.3148, 0.9646], ["O", 0.8284, 0.6658, 0.6318], ["Si", 0.3163, 0.7452, 0.7547], ["Si", 0.2608, 0.38, 0.7519], ["Al", 0.533, 0.6577, 0.9374], ["O", 0.4935, 0.5226, 0.9633], ["O", 0.9536, 0.2174, 0.8047], ["O", 0.9827, 0.9473, 0.7265], ["O", 0.1404, 0.6765, 0.9175], ["O", 0.3393, 0.1933, 0.6321], ["O", 0.8951, 0.9046, 0.7817], ["O", 0.9187, 0.2922, 0.6774], ["O", 0.7107, 0.8526, 0.7369], ["Si", 0.9275, 0.8139, 0.7043], ["Si", 0.4947, 0.1717, 0.9525], ["O", 0.3284, 0.1225, 0.7926], ["O", 0.6768, 0.1331, 0.7257], ["Si", 0.0115, 0.1587, 0.8309], ["O", 0.2072, 0.9361, 0.8957], ["O", 0.4531, 0.649, 0.9042], ["O", 0.894, 0.9782, 0.8356], ["O", 0.6956, 0.3928, 0.7311], ["Si", 0.9551, 0.2591, 0.7711], ["Si", 0.9997, 0.3328, 0.9505], ["O", 0.8142, 0.1237, 0.632], ["Al", 0.8246, 0.8993, 0.939], ["Si", 0.7635, 0.5118, 0.7064], ["Si", 0.2698, 0.1993, 0.7036], ["Al", 0.0875, 0.6257, 0.7041], ["O", 0.5176, 0.684, 0.6849], ["O", 0.9072, 0.1192, 0.7509], ["O", 0.9075, 0.5154, 0.6907], ["O", 0.6425, 0.8415, 0.8044], ["O", 0.3576, 0.6772, 0.7813], ["O", 0.5041, 0.0345, 0.9662], ["Si", 0.2659, 0.7618, 0.9421], ["Si", 0.6966, 0.2582, 0.7476], ["O", 0.42, 0.3021, 0.6872], ["O", 0.9805, 0.682, 0.8737], ["O", 0.6848, 0.818, 0.6322], ["O", 0.187, 0.0541, 0.6794], ["O", 0.8435, 0.319, 0.7664], ["O", 0.7578, 0.6856, 0.8194], ["Al", 0.1754, 0.1641, 0.6503], ["O", 0.1976, 0.8299, 0.9648], ["O", 0.6946, 0.4951, 0.8637], ["O", 0.657, 0.8326, 0.962], ["O", 0.424, 0.7654, 0.7238], ["O", 0.8556, 0.9901, 0.9076], ["O", 0.9636, 0.973, 0.9642], ["O", 0.5133, 0.3458, 0.82], ["O", 0.7129, 0.7042, 0.9253], ["Al", 0.2471, 0.945, 0.6953], ["O", 0.2029, 0.5516, 0.6865], ["O", 0.2006, 0.496, 0.8663], ["O", 0.8236, 0.6288, 0.9667], ["O", 0.1121, 0.379, 0.7592], ["O", 0.9997, 0.4754, 0.9653], ["Al", 0.7393, 0.1629, 0.6904], ["O", 0.1622, 0.6479, 0.7379], ["Si", 0.523, 0.9621, 0.8483], ["Al", 0.6878, 0.6613, 0.6535], ["Al", 0.8159, 0.9759, 0.6518], ["O", 0.666, 0.2652, 0.6762], ["O", 0.3364, 0.6982, 0.6329], ["Al", 0.6118, 0.8467, 0.7077], ["O", 0.1918, 0.8399, 0.6318], ["O", 0.4816, 0.9851, 0.6316], ["O", 0.8032, 0.5069, 0.914], ["O", 0.3523, 0.4013, 0.7804], ["O", 0.3501, 0.4987, 0.7268], ["O", 0.1577, 0.3235, 0.6335], ["O", 0.5459, 0.0562, 0.8192], ["Al", 0.0325, 0.3827, 0.8801], ["Al", 0.5108, 0.186, 0.8075], ["O", 0.7119, 0.9889, 0.6822], ["Si", 0.0776, 0.772, 0.9013], ["Si", 0.7914, 0.8438, 0.8107], ["O", 0.3939, 0.8808, 0.9211], ["O", 0.557, 0.1961, 0.7687], ["O", 0.2278, 0.2307, 0.7359], ["O", 0.4192, 0.7829, 0.8439]]}, "definitions": "The barrier for holes is the channel's valence edge less the insulator's, and that for electrons is the insulator's conduction edge less the channel's. By our own rule, the glass's valence edge passes over one filled level for every 20 anions, which in oxides usually puts it 0.2 to 0.7 eV under the highest, and with nitrogen can put it further. Its conduction edge passes over up to as many empty levels that are spread over fewer than ten atoms.", "run_times": ["r²SCAN and HSE06 on the channel's crystal (8 atoms): 8 s on 16 vCPUs (Intel Xeon).", "melt, quench and vibrations of the glass with PET-MAD, 6 runs (121 atoms): 1,973 to 2,787 s each on 4 vCPUs (AMD EPYC).", "r²SCAN relaxation of the glass in the DFT code, 6 runs (121 atoms): 88 to 274 s each on 16 vCPUs (AMD EPYC).", "levels of the glass in the DFT code, once with HSE06 and twice with dielectric-dependent PBE0, 6 runs (121 atoms): 221 to 248 s each on 16 vCPUs (AMD EPYC).", "melt and quench of the insulator on the channel with PET-MAD, 10 runs (290 atoms): 1,175 to 1,760 s each on 16 vCPUs (AMD EPYC).", "r²SCAN relaxation of the stack in the DFT code, 10 runs (386 atoms): 161 to 604 s each on 16 vCPUs (AMD EPYC, Intel Xeon)."]}